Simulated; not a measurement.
{"formula": "Mn7SiO12", "space_group": "Fdd2", "property": "the elastic constants, and the bulk, shear and Young's moduli", "method": {"name": "small strains, starting from the crystal as relaxed in AM05", "program": "VASP 6.6.1", "run_in": "AM05", "as_run": ["VASP strained the relaxed crystal, in AM05."], "in_general": "The cell is strained slightly along each independent direction, its atoms are relaxed, and the elastic constants are read from the stresses, in the ground state's own method and magnetic order. The moduli are Hill's means for a dense polycrystal at 0 K. They say how a perfect crystal gives at first, and nothing of when it yields or breaks. Our DFT code, VASP or ABINIT gives the forces and stresses, and our own scripts fit the constants to them. Outside our DFT code they also relax the atoms, and they correct VASP's stress for its cutoff."}, "notes": ["VASP strained the relaxed crystal, in AM05."], "structure": {"cell": {"a": 13.321, "b": 18.51, "c": 13.324}, "sites": [["Mn", "8a", 0, 0, 0], ["Mn", "8a", 0, 0, 0.2284], ["Mn", "8a", 0, 0, 0.4604], ["Mn", "8a", 0, 0, 0.7384], ["Mn", "16b", 0.0197, 0.2498, 0.9796], ["Mn", "16b", 0.1062, 0.1248, 0.5861], ["Mn", "16b", 0.1068, 0.3748, 0.3729], ["Mn", "16b", 0.1238, 0.1246, 0.3547], ["Mn", "16b", 0.1246, 0.3751, 0.104], ["Si", "16b", 0.0003, 0.2499, 0.23], ["O", "16b", 0.0166, 0.0682, 0.8935], ["O", "16b", 0.0182, 0.4304, 0.0621], ["O", "16b", 0.0238, 0.1994, 0.8271], ["O", "16b", 0.0236, 0.3012, 0.1335], ["O", "16b", 0.0258, 0.4323, 0.8498], ["O", "16b", 0.0272, 0.0682, 0.1069], ["O", "16b", 0.0831, 0.1808, 0.4614], ["O", "16b", 0.0856, 0.3185, 0.4962], ["O", "16b", 0.0962, 0.3013, 0.7061], ["O", "16b", 0.0974, 0.1991, 0.2532], ["O", "16b", 0.1205, 0.0675, 0.7049], ["O", "16b", 0.1218, 0.4315, 0.2565]], "relaxed_in": "AM05", "starting_structure": "a measured one from the Crystallography Open Database"}, "values": {"bulk_modulus_in_GPa": null, "shear_modulus_in_GPa": null, "Young's_modulus_in_GPa": null}, "notes_on_the_results": {"notes": ["Stiffness: no result. A strained cell's calculation didn't finish."]}, "run_times": {"this_calculation": ["The learned potential PET-OMat, finite-difference Hessian to precondition DFT's relaxation, 2 runs (80 atoms): 72 s each on 4 vCPUs (AMD EPYC).", "VASP, AM05 relaxation in a fixed cell for the elastic constants, unfinished (80 atoms, 5×5×5 k-mesh, spin-polarised): 5.0 h on 32 vCPUs (AMD EPYC).", "Together these used 160 vCPU-hours."]}}